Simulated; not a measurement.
{"step": "Ru(CH3C(CH2)CH3)Cl(CO)3* → RuCl(CO)3* + CH3C(CH2)CH3*", "face": "RuAl(100)", "about": "Part of a network of reactions for the thermal atomic layer deposition of RuAl on itself. The slab was cut from the crystal at rev-vdW-DF2's lattice (a = 2.993 Å), and is 8.8 Å thick, with its lowest 57% of atoms held and Al outermost. In rev-vdW-DF2 it had the lowest surface energy of 8 endings of 5 low-index faces that aren't polar, each in its smallest cell, at chemical potentials midway between those of the film's equilibria with its two neighbouring solids. In rev-vdW-DF2's tests of this slab with Cl, CO and an adatom, a finer k-mesh than the energies' moved an energy of adsorption by up to 0.02 eV (0.9%), a wider cell (where the site was the same) by 0.02 eV (0.9%), and more held layers by 0.02 eV (1.2%), where the percentages are of those energies' mean size.", "method": "Plane-wave PAW DFT in our DFT code. rev-vdW-DF2 made the structures and vibrations, from starts that learned potentials proposed, and r²SCAN+rVV10, optB88-vdW and RPBE are single points on those structures. optB88-vdW is close kin to rev-vdW-DF2, so their agreement shows little, and RPBE has no dispersion, so it binds large fragments too weakly. A star marks what is adsorbed. Each fragment is alone in its cell on a clean face, where a film that grows is crowded and rough. Energies are electronic, with no zero-point energy unless they say so. The slab is Al72Ru54, with its lowest 72 atoms held, in a cell of 1.61 nm² by 27.5 Å, with a dipole correction. Its k-mesh is 2×2 shifted for structures and 3×3 for energies, which are extrapolated from a Gaussian smearing of 0.2 eV. Each energy had a search for lower electronic states. rev-vdW-DF2's also tested for a magnet, and the other methods have spin only where it found one. Wavenumbers are with the slab held still, so by the reduced mass the stretch of a bond to one of its atoms is too low, by up to about half where that atom is much the lighter. Reactants and products are each at their lowest found, and apart, from runs that aren't among those timed here. Atoms count as bonded within 1.22 times the sum of their covalent radii plus 0.1 Å, and hollows of different stacking aren't told apart.", "search": "The learned potential PET-MAD began 32 scans, and refined the lowest, which it also tried at 24 other places. Another learned potential climbed from 32 copies of the lowest tops. DFT tried 2 of the lowest paths, and a lower one may exist. Moves between sites and conformers are taken to be faster than the step. One calculator jumped between all these structures, which is the likely cause of any warning on its trajectory's energy.", "known_errors": ["Against 15 barriers of small molecules on Ru, Rh, Ir and NiAl, derived from measurements (three are those of functionals that match molecular beams, one of them RPBE), the mean absolute error was 0.41 eV (46% of the mean size) in rev-vdW-DF2, 0.50 (55%) in r²SCAN+rVV10, 0.35 (39%) in optB88-vdW and 0.16 (18%) in RPBE. On average rev-vdW-DF2 put the 7 from the gas 0.56 eV (77%) too low, the 5 splittings on the surface 0.29 eV (31%) too low and the 3 recombinations 0.28 eV (22%) too high. In rev-vdW-DF2, 29 differences between them of over 0.2 eV (0.87 on average) were 58% off, and 86% had the right sign. So rev-vdW-DF2 missed our pass mark (0.2 eV and 25%, with differences under 50% off and 85% right in sign). RPBE met it. Trends between faces are barely tested. No measured case had a halogen, a precursor or a large ligand, or was on Mo or a silicide.", "In all 26 whole reactions that were checked against tabulated enthalpies (of metal halides, carbonyls and RuO₄), all four methods put the way from the gaseous precursor to the film too far uphill, by a mean 1.6 to 1.9 eV a molecule (47% to 57% of the mean size). Their spread doesn't show this error, and how it's shared among the steps is unknown.", "A random 162 steps were searched again on PET-MAD alone, about three times as hard and from another seed. In rev-vdW-DF2 its top was over 0.1 eV lower (about 14% of a typical barrier) in 24, and that much higher in 11. Only 10 of the lower ones were converged saddles that lead to the products, and those were at most 0.5 eV lower.", "As a test of the program alone, VASP made r²SCAN+rVV10 single points on the same structures for 1099 steps of smaller fragments without spin. Its barriers differed from our DFT code's by a mean 0.004 eV (0.6% of their mean size), and by at most 0.03."], "outcome": "On the lowest proposed path DFT couldn't converge this step's saddle, so the barrier is only an estimate, which may be too high or too low. The top is no stationary point: DFT relaxed it with its reacting coordinates held where PET-MAD's path was highest, and with springs on any other bond within the adsorbate that was about to part. ", "reaction_energy_eV": {"rev-vdW-DF2": -0.69, "r²SCAN+rVV10": -0.56, "optB88-vdW": -0.58, "RPBE": -0.56, "range": "0.13 eV, 22% of their mean size (0.13 eV without RPBE)", "signs": "agree"}, "in_rev-vdW-DF2": {"apart": {"Ru(CH3C(CH2)CH3)Cl(CO)3*": "Ru to 1 Al; C to 1 Al (×2); O to 1 Al (×2); Cl to 1 Al", "RuCl(CO)3*": "Ru to 3 Al and 1 Ru; C to 4 Al and 1 Ru; O to 2 Al; Cl to 1 Al", "CH3C(CH2)CH3*": "C to 1 Al (×2)"}, "at_the_top": {"bonds_to_the_slab_Å": {"Ru1–Al(s)": [2.74], "C14–Al(s)": [2.06], "O15–Al(s)": [1.97], "C18–Al(s)": [2.44], "O19–Al(s)": [2.02], "Cl20–Al(s)": [2.31]}, "own_bonds_Å": {"C2–C5": 1.35, "C5–C6": 1.5, "C5–C10": 1.5, "Ru1–C14": 1.98, "C14–O15": 1.28, "Ru1–C16": 1.93, "C16–O17": 1.16, "Ru1–C18": 1.8, "C18–O19": 1.24, "Ru1–Cl20": 2.59}, "bader_charge_e": -2.63, "bader_charges_e": {"Ru1": 0.53, "C2": -0.16, "C5": -0.0, "C6": 0.02, "C10": 0.02, "C14": 0.1, "O15": -1.29, "C16": 0.88, "O17": -1.12, "C18": 0.38, "O19": -1.32, "Cl20": -0.78}, "work_function_eV": {"clean": 3.39, "with_it": 4.02}, "largest_move_of_a_slab_atom_Å": 0.2, "wavenumbers_cm-1": "20i 33 44 48 60 65 73 79 90 112 122 131 147 149 187 201 214 219 231 293 328 366 377 382 428 431 442 466 518 552 579 731 733 808 820 931 967 977 1048 1058 1268 1270 1352 1357 1369 1407 1422 1431 1439 1557 1611 1961 2915 2928 2966 2969 2973 3018 3029 3109", "structure_Å": "Ru1 0.00 0.00 2.72; C2 -2.48 1.69 2.97; H3 -1.60 1.78 2.32; H4 -3.04 0.76 2.95; C5 -2.81 2.70 3.80; C6 -2.04 3.98 3.84; H7 -1.69 4.19 4.87; H8 -2.69 4.83 3.56; H9 -1.16 3.96 3.18; C10 -3.98 2.60 4.74; H11 -3.64 2.66 5.78; H12 -4.68 3.44 4.59; H13 -4.53 1.65 4.61; C14 1.50 -0.92 1.82; O15 2.65 -0.37 1.99; C16 0.53 -0.30 4.55; O17 0.73 -0.67 5.63; C18 -1.31 -1.12 2.19; O19 -2.33 -1.81 2.06; Cl20 1.11 2.32 2.44; Al(s) -0.79 0.03 0.10; Al(s) 1.24 -2.04 0.10; Al(s) 3.34 -0.01 0.18; Al(s) -2.89 -2.04 0.14; Al(s) 1.24 2.18 0.14"}}, "notes": ["Whatever has over nine atoms other than H is in a wider cell than the rest. Each energy is taken against its own cell's clean slab."], "run_times": ["a search for a fragment's poses with the learned potential PET-MAD (146 atoms): 1,270 s on 16 vCPUs (AMD EPYC).", "a search for a step's saddles with the learned potential PET-MAD (146 atoms): 2,785 s on 16 vCPUs (AMD EPYC).", "rev-vdW-DF2 search for a saddle and its ends in our DFT code, with the learned potential PET-MAD choosing the steps (146 atoms): 8,029 s on 16 vCPUs (Intel Xeon).", "rev-vdW-DF2 relaxation of a slab in our DFT code (126 atoms): 84 s on 16 vCPUs (AMD EPYC).", "rev-vdW-DF2 single point on a slab in our DFT code, with a search for lower electronic states, 3 runs (126 to 146 atoms): 52 to 442 s each on 16 vCPUs (AMD EPYC).", "r²SCAN+rVV10 single point on a slab in our DFT code, with a search for lower electronic states, 2 runs (126 to 146 atoms): 231 to 325 s each on 16 vCPUs (AMD EPYC).", "optB88-vdW single point on a slab in our DFT code, with a search for lower electronic states, 2 runs (126 to 146 atoms): 91 to 271 s each on 16 vCPUs (AMD EPYC, Intel Xeon).", "RPBE single point on a slab in our DFT code, with a search for lower electronic states, 2 runs (126 to 146 atoms): 63 to 64 s each on 16 vCPUs (AMD EPYC).", "searches for saddles and their ends with a learned potential, and not DFT (146 atoms): 38 s on one shared H100.", "rev-vdW-DF2 force constants of an adsorbate by finite differences in our DFT code, 4 runs (146 atoms): 1,215 to 2,551 s each on 16 vCPUs (AMD EPYC, Intel Xeon)."]}